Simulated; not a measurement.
{"formula": "RhZn3", "space_group": "I4/mmm", "property": "optical response and colour of a metal", "method": {"name": "r²SCAN", "program": "dft", "known_error": "In our tests on 21 metals, its reflectance near 633 nm missed the measured one by 4 percentage points in the median, but by 19 to 28 in copper, TiN and AuAl₂, and in an earlier test by 38 in VN."}, "notes": ["The spectrum is that of independent particles, without local fields or spin–orbit coupling. The free electrons' damping isn't calculated, but taken as 0.1 eV. The transitions between bands are smeared by 0.1 eV, and their lifetimes, which would smooth peaks and dips, are left out.", "A reflectance is a flat surface's at normal incidence, and the colour is that of its mirror reflection in daylight. They and ε are means over polarisations. The film is free-standing and has that mean ε, and the sunlight is AM1.5G. The sphere is far smaller than the wavelength, and a value for a range is a mean over photon energy. The dip is the lowest clear local minimum from 390 to 750 nm, and its place is only rough.", "The lowest plasmon is taken as the first energy at which ε₁ rises through zero with an ε₂ under 2, or under 5 if that zero is sharp. The strongest peak of energy loss can lie far higher. Over 8 eV ε₁ often grazes zero, so the plasmon can be many eV wide, and another zero could have counted. Its energy hasn't been tested against measurement."], "values": {"unscreened_plasma_energy_of_free_electrons_eV": 5.72, "least_unscreened_plasma_energy_over_polarisations_eV": 5.62, "polarisation_of_plasmon_and_onset": "none, as they are those of the mean ε", "lowest_plasmon_eV": 15.21, "interband_onset_eV": null, "reflectance_percent": {"450 nm": 41, "550 nm": 41, "633 nm": 43, "650 nm": 45}, "permittivity_at_633_nm": {"ε1": 0.67, "ε2": 10}, "dip_in_reflectance": {"wavelength_nm": 580, "reflectance_percent": 40}, "interband_ε2": {"0.5 eV": 18, "0.75 eV": 29, "1 eV": 37, "1.25 eV": 27, "1.5 eV": 13, "2 eV": 10, "3 eV": 14, "5 eV": 8.8}, "colour_CIELAB": {"L*": 70, "a*": 1, "b*": -1, "C*": 1}, "sunlight_absorbed_by_an_opaque_piece_percent": 42, "daylight_through_a_10_nm_film_percent": 36, "width_of_hyperbolic_range_eV": 0.0, "absorption_of_a_small_sphere_in_water_um2_per_um3": {"400 to 700 nm": 16, "700 to 1350 nm": 6.8}, "mean_interband_ε2_from_800_to_2500_nm": 27}, "structure": {"cell": {"a": 3.662, "c": 8.036}, "sites": [["Rh", "2a", 0, 0, 0], ["Zn", "2b", 0, 0, 0.5], ["Zn", "4d", 0, 0.5, 0.25]], "relaxed_in": "r²SCAN", "starting_structure": "a calculated one from the Materials Project"}, "ground_state": {"method": "r²SCAN", "program": "dft", "energy_above_hull_meV_per_atom": 22, "magnetic_order": "none"}, "notes_on_the_results": {"notes": ["The free electrons' plasma energy is 5.72 eV (5.6 across c and 5.9 along c). The mean ε₁ first rises through zero at 1.92 eV, but with an ε₂ of 10 that is too damped to count as a plasmon. The lowest zero that is sharp, or has little loss, is the plasmon at 15.21 eV.", "Up to 8 eV, the mean ε₂ of the transitions between bands has local peaks of 38 at 1.0 eV and 18 at 3.7 eV. It is already over 1 at 0.3 eV, the lowest energy that is looked at, so no onset is given. A clear window, in which it stays under 1 just above the plasmon, is looked for only where the plasmon lies under 5 eV.", "At 633 nm, by axis, ε is −1.0 + 9.0i across c and 4.0 + 13i along c.", "Between 0.5 and 5 eV, a small sphere of it in water absorbs with its most prominent peak at 1.89 eV, where its cross-section for each volume is 19 μm² per μm³ and ε is −2.4 + 9.1i for the polarisation that absorbs most. By 5 eV that cross-section has risen further, to 64. The sphere's plasmon needs ε₁ near −3.5 and a small ε₂.", "From 4.12 eV to 5.03 eV, ε₁ is negative for one polarisation and positive for another, and that is the widest of several such stretches. But to count as hyperbolic it has to be larger in size than ε₂ in both, and no such range is 0.05 eV wide. Within that stretch it comes nearest at 4.68 eV, where ε is −4.8 + 8.9i across c and 2.6 + 9.7i along c.", "The remaining notes are on the crystal's structure and ground state.", "The crystal lies 22 meV per atom above another structure of this formula, one from Alexandria in space group I4/mmm too but with its atoms arranged differently."]}, "run_times": {"this_property": ["r²SCAN single point with independent-particle optics (4 atoms, 1,152 k-points, 23 empty bands, k·p interpolation between the k-points): 8.3 min on 4 vCPUs (AMD EPYC)."]}}